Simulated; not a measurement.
{"formula": "Rb2PbHfTe4", "space_group": "P2/m", "property": "electric field gradients and quadrupole couplings", "method": {"name": "r²SCAN+rVV10", "program": "dft", "known_error": "In our tests on 74 crystals, 83 quadrupole couplings of various elements lay typically 10% from the measured ones, and within 25% four times in five, though small ones can be far off."}, "notes": ["The gradients are for atoms at rest. Vzz is the tensor's principal value of largest size. A coupling is the size of eQVzz/h, for the isotope's tabulated quadrupole moment Q (Stone, IAEA, INDC(NDS)-0833, 2021). A site's number counts its element's sites in the structure's order.", "Spin–orbit coupling is left out, which can move the gradients at and beside Pb, Hf and Te. In our tests it moved some heavy elements' by next to nothing, and Bi's in Bi₂Se₃ by over half.", "We haven't compared a gradient at Pb with measurement, so the known error doesn't cover it.", "The remaining notes are on the crystal's structure and ground state.", "Without spin–orbit coupling, the gap in r²SCAN+rVV10 of a compound of Pb, Bi or Po can be far wider than the real one, as it is in PbTe and Bi₂Te₃.", "With spin–orbit coupling a gap in r²SCAN+rVV10 is usually too narrow, so it needn't be nearer the real one than the gap without."], "caution": "Some of these results are doubtful; see the notes after them.", "values": {"sites": {"Rb1": {"Vzz_1e21_V_per_m2": -2.86, "asymmetry": 0.8, "Vzz_axis": "at 47° to its shortest bond (to Te)", "isotope": "87Rb", "quadrupole_coupling_size_MHz": 9.22, "highest_NQR_line_MHz": 5.08}, "Rb2": {"Vzz_1e21_V_per_m2": -4.15, "asymmetry": 0.12, "Vzz_axis": "at 47° to its shortest bond (to Te)", "isotope": "87Rb", "quadrupole_coupling_size_MHz": 13.4, "highest_NQR_line_MHz": 6.71}, "Pb": {"Vzz_1e21_V_per_m2": 5.42, "asymmetry": 0.1}, "Hf": {"Vzz_1e21_V_per_m2": -14.5, "asymmetry": 0.12, "isotope": "177Hf", "quadrupole_coupling_size_MHz": 1179, "highest_NQR_line_MHz": 252}, "Te1": {"Vzz_1e21_V_per_m2": 5.44, "asymmetry": 0.22}, "Te2": {"Vzz_1e21_V_per_m2": -7.38, "asymmetry": 0.67}}}, "structure": {"cell": {"a": 7.924, "b": 4.388, "c": 8.679, "beta": 105.94}, "sites": [["Rb", "1a", 0, 0, 0], ["Rb", "1e", 0.5, 0.5, 0], ["Pb", "1f", 0, 0.5, 0.5], ["Hf", "1g", 0.5, 0, 0.5], ["Te", "2m", 0.2636, 0, 0.7005], ["Te", "2n", 0.2918, 0.5, 0.3085]], "relaxed_in": "r²SCAN+rVV10", "starting_structure": "a calculated one from the Alexandria database"}, "ground_state": {"method": "r²SCAN+rVV10", "program": "dft", "energy_above_hull_meV_per_atom": 14, "magnetic_order": "none"}, "notes_on_the_results": {"notes": ["Where the asymmetry is near 1, Vzz's sign and axis say little."]}, "run_times": {"this_property": ["r²SCAN+rVV10 single point with electric field gradients (8 atoms, 140 k-points): 38 s on 4 vCPUs (Intel Xeon)."]}}